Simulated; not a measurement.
{"formula": "Ir7Zn5B3", "space_group": "Pmma", "property": "Mössbauer parameters", "of": {"nucleus": "193Ir"}, "method": {"name": "r²SCAN", "program": "dft", "known_error": "These runs use's own PAW data, which differ from the ground state's."}, "notes": ["Spin–orbit coupling is left out, which can move the gradients at and beside Ir. In our tests it moved some heavy elements' by next to nothing, and Bi's in Bi₂Se₃ by over half."], "caution": "Some of these results are doubtful; see the notes after them.", "values": {"sites": {"Ir1": {"isomer_shift_mm_per_s": -0.59, "quadrupole_splitting_mm_per_s": 1.48, "Vzz_1e21_V_per_m2": 9.27, "asymmetry": 0.46, "Vzz_axis": "at 82° to its shortest bond (to B)"}, "Ir2": {"isomer_shift_mm_per_s": -0.74, "quadrupole_splitting_mm_per_s": 2.08, "Vzz_1e21_V_per_m2": 13.4, "asymmetry": 0.17, "Vzz_axis": "along c"}, "Ir3": {"isomer_shift_mm_per_s": -0.94, "quadrupole_splitting_mm_per_s": -2.77, "Vzz_1e21_V_per_m2": -16.9, "asymmetry": 0.6, "Vzz_axis": "along b"}, "Ir4": {"isomer_shift_mm_per_s": -0.48, "quadrupole_splitting_mm_per_s": 2.91, "Vzz_1e21_V_per_m2": 18.5, "asymmetry": 0.33, "Vzz_axis": "at 69° to its shortest bond (to B)"}, "Ir5": {"isomer_shift_mm_per_s": -0.79, "quadrupole_splitting_mm_per_s": 1.18, "Vzz_1e21_V_per_m2": 7.21, "asymmetry": 0.63, "Vzz_axis": "along c"}}, "mean_isomer_shift_mm_per_s": -0.69}, "structure": {"cell": {"a": 11.151, "b": 2.847, "c": 11.759}, "sites": [["Ir", "2a", 0, 0, 0], ["Ir", "2e", 0.25, 0, 0.0237], ["Ir", "2e", 0.25, 0, 0.6809], ["Ir", "4i", 0.0813, 0, 0.2218], ["Ir", "4i", 0.1241, 0, 0.4628], ["Zn", "2f", 0.25, 0.5, 0.3126], ["Zn", "4j", 0.0485, 0.5, 0.6368], ["Zn", "4j", 0.1316, 0.5, 0.8459], ["B", "2f", 0.25, 0.5, 0.5371], ["B", "4j", 0.1177, 0.5, 0.0926]], "relaxed_in": "r²SCAN", "starting_structure": "a calculated one from the Materials Project"}, "ground_state": {"method": "r²SCAN", "program": "dft", "energy_above_hull_meV_per_atom": 0, "magnetic_order": "none"}, "notes_on_the_results": {"notes": ["The parameters are for atoms at rest. Velocities are for the γ ray of 73 keV. The splitting has the sign of eQVzz, for the ground level's tabulated quadrupole moment Q of +751 mb (Stone, IAEA, INDC(NDS)-0833, 2021). A site's number counts its element's sites in the structure's order.", "At Ir1, a coarser mesh of k-points changes the quadrupole splitting by 0.08 mm/s.", "At Ir5, a coarser mesh of k-points changes the quadrupole splitting by 0.09 mm/s.", "By Löwdin's projections in the DFT code, Ir2's d orbitals hold 8.02 electrons, and dxy + dx²−y² − (dxz + dyz)/2 − dz² is −0.38, with z along the axis of Vzz; Ir3's d orbitals hold 8.32 electrons, and dxy + dx²−y² − (dxz + dyz)/2 − dz² is +0.18, with z along the axis of Vzz; Ir4's d orbitals hold 8.22 electrons, and dxy + dx²−y² − (dxz + dyz)/2 − dz² is −0.31, with z along the axis of Vzz. These counts move charge from anions to cations, so they compare only between sites with like neighbours, and to about 0.03 electron. A positive imbalance makes Vzz more positive, but uneven p orbitals, which aren't counted, often outweigh it.", "The isomer shift is against Ir metal, from the density at the nucleus by a straight line that is fitted to the measured shifts of 7 sites. So few sites make the known error itself unsure, and five of them are complex ions, which we calculated in salts of our own choice.", "The remaining notes are on the crystal's structure and ground state.", "Learned potentials relaxed some other structures of this formula and put them higher, and DFT didn't calculate them, so one may still be lower."]}, "run_times": {"this_property": ["r²SCAN single point with electric field gradients (30 atoms, 288 k-points): 4.5 min on 4 vCPUs (Intel Xeon).", "r²SCAN single point with electric field gradients on a coarser k-mesh as a check (30 atoms, 144 k-points): 71 s on 4 vCPUs (Intel Xeon).", "r²SCAN single point (30 atoms, 234 k-points): 48 s on 16 vCPUs (AMD EPYC).", "Together these used 36 vCPU-minutes."]}}